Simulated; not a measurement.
{"formula": "Fe3Sn2", "space_group": "R-3m", "property": "relaxed structure and ground state", "method": {"name": "PBE", "program": "dft", "in_general": "The crystal is relaxed with density functional theory in a plane-wave PAW code, using PBE, a GGA functional, with spin. DFT starts from a learned potential's guess (PET-MAD or PET-OMat) where that lies near the starting structure, and from the starting structure too where the guess goes far. A few collinear magnetic orders are tried wherever a moment survives, and the relaxation keeps the starting symmetry unless such an order lowers it. All this is at 0 K, for perfectly ordered crystals, without zero-point energy, spin–orbit coupling, a Hubbard U or long-range dispersion forces."}, "values": {"volume_Å3_per_atom": 16.24, "density_g_per_cm3": 8.28, "formation_energy_eV_per_atom": 0.009, "band_gap_eV": 0.0, "magnetic_order": "ferromagnetic", "net_spin_moment_μB_per_formula_unit": 6.15, "largest_atomic_spin_moment_μB": 2.16}, "structure": {"cell": {"a": 5.327, "c": 19.819}, "sites": [["Fe", "18h", 0.1594, 0.8406, 0.4472], ["Sn", "6c", 0, 0, 0.1052], ["Sn", "6c", 0, 0, 0.3306]], "relaxed_in": "PBE", "starting_structure": "a calculated one from the Materials Project", "before_relaxation": {"space_group": "R-3m", "cell": {"a": 5.327, "c": 20.003}, "sites": [["Fe", "18h", 0.1595, 0.8405, 0.4469], ["Sn", "6c", 0, 0, 0.1046], ["Sn", "6c", 0, 0, 0.3303]]}}, "notes_on_the_results": {"notes": ["Relaxed Fe₃Sn₂: space group R-3m, 10 atoms in the primitive cell, 16.24 Å³ per atom, 8.28 g/cm³", "Neighbours: Fe has 6 Fe (2 at 2.55, 2 at 2.56 and 2 at 2.78 Å) and 5 Sn at 2.67 to 2.78 Å. Sn1 has 9 Fe (6 at 2.67 and 3 at 2.78 Å). Sn2 has 6 Fe (3 at 2.72 and 3 at 2.74 Å) and 3 Sn at 3.08 Å.", "Formation energy: 0.009 eV per atom, from ferromagnetic bcc Fe (space group Im-3m) and grey Sn (space group Fd-3m).", "Magnetism: ferromagnetic, with a net moment of 6.15 μB per formula unit (μ₀M = 0.882 T). The moments within atomic spheres, whose radii are about 0.4 of each atom's shortest bond and so grow with it, are Fe 2.16, Sn1 −0.09, Sn2 −0.07 μB.", "This is the lowest state found from 16 collinear starts. On the structure relaxed from parallel spins, rougher runs with fewer k-points give the states these energies in meV per Fe, by the share of Fe–Fe pairs that are opposed: parallel, 0; none at 2.55 Å, none at 2.78 Å and all at 4.51 Å, +18.4; none at 2.55 Å, 2/3 at 2.78 Å and 1/3 at 4.51 Å, +88; half at 2.55 Å, none at 2.78 Å and none at 4.51 Å, +122. With each relaxed and with the full k-points, the best other state lies 17.2 meV per Fe higher. The list leaves out further states, from +128 up.", "Band gap (PBE): none, so it is a metal. The density of states at the Fermi level, averaged over about 0.1 eV, is 0.41 per eV per atom. Its spin polarisation is 40%, in favour of the majority spin."]}, "run_times": {"this_calculation": ["PBE single point, 15 runs: from 8 s (10 atoms, 196 k-points, spin-polarised, light settings) to 36 s (10 atoms, 784 k-points, spin-polarised) on 4 vCPUs, summing to 4.3 min.", "PBE single point, 5 runs (20 atoms, spin-polarised): from 10 s to 38 s (both of those: 128 k-points, light settings) on 16 vCPUs, summing to 88 s.", "PBE relaxation, 3 runs (spin-polarised): from 8 s to 26 s (both of those: 10 atoms, 245 k-points, 6 steps) on 16 vCPUs, summing to 42 s.", "PBE single point, with its SCF unconverged (10 atoms, 196 k-points, spin-polarised, light settings): 1.8 min on 4 vCPUs (AMD EPYC).", "PBE single point (10 atoms, 196 k-points, spin-polarised, light settings): 72 s on 16 vCPUs (AMD EPYC).", "PBE single point with band energies (10 atoms, 784 k-points, bands at 165 k-points, spin-polarised): 41 s on 16 vCPUs (AMD EPYC).", "Together these used 89 vCPU-minutes."]}}